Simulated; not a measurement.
{"formula": "SiC", "space_group": "F-43m", "property": "point defect", "of": {"defect": "Be on Si's site"}, "method": {"name": "r²SCAN supercell at one k-point, searched from several starting structures in PBEsol, corrected for its size, and set against HSE06's band edges, with the energies of the states that are stable or nearly so from a larger supercell of 144 atoms", "program": "VASP 6.6.1, with our DFT code for the band edges and the permittivity, and pydefect 0.10.1 for the correction", "known_error": "This sort of defect wasn't checked systematically, but donors' levels deeper than 0.1 eV were 0.4 eV from measured ones on average, and anion vacancies' 0.6 eV; formation energies were 0.5 eV off for Schottky and Frenkel pairs, nearly all in halides, and a like calculation of neutral oxygen vacancies was 0.8 eV off; those tests had no larger supercell."}, "notes": ["Charges from 0 to −2 were calculated, in a supercell of 72 atoms whose images lie 9.7 Å apart. There, at one mean-value k-point, away from Γ, VASP relaxed nine defect structures with PBEsol, and then, with r²SCAN, the best at each charge that the defect held. A relaxation stops, often at its first step in the second functional, once it is predicted to gain under 4 meV more in the first or 8 meV in the second, and that gain is counted. One that runs out of steps may have up to 50 meV left. The size correction (after Kumagai and Oba) uses a static permittivity of 9.8.", "Only the nearest neighbours are listed, so longer bonds may be left out.", "The remaining notes are on the crystal's structure and ground state.", "The gap in r²SCAN is typically 20 to 30% too narrow, by our tests."], "caution": "Some of these results are doubtful; see the notes after them.", "values": {"host_band_gap_eV": 2.23, "stable_charges": [0, -1, -2], "further_charges_may_be_stable": true, "transition_levels": [{"charges": "0/-1", "above_valence_band_eV": null, "below_conduction_band_eV": null}, {"charges": "-1/-2", "above_valence_band_eV": 1.44, "below_conduction_band_eV": 0.79}], "formation_energy_with_fermi_level_at_valence_band_top_eV": {"0": null, "-1": 4.53, "-2": 5.96}, "formation_energy_with_fermi_level_in_mid_gap_eV": 3.41, "growth_for_these_energies": {"favours_the_defect": "most", "chemical_potentials_from_elements_at_0_K_eV": {"Be": -0.43, "Si": -0.6}, "in_equilibrium_with": ["elemental C", "solid Be₂C from the Materials Project"]}, "unpaired_electrons": {"-1": 1, "-2": 0}, "capture_of_a_carrier": {"charge_before": -2, "captures": "hole", "zero_phonon_line_eV": 1.44, "relaxation_energy_eV": 0.3, "mean_phonon_energy_meV": 55, "huang_rhys_factor": 5.4, "classical_barrier_to_nonradiative_capture_eV": 1.1, "emission_peak_if_radiative_eV": 1.14, "emission_width_at_300_K_eV": 0.34}}, "measured": ["Measured on SiC (phase not stated): defect level above the valence band 0.42 eV (for Be, Hall mobility, acceptor, one of two levels of double acceptor, simplified analysis, Hall measurements).", "Measured on SiC (phase not stated): defect level above the valence band 0.6 eV (for Be, acceptor, second of two levels, simplified model analysis, Hall measurements).", "Measured on SiC (6H, P63mc): defect level above the valence band 600 meV (for Be, 300 to 1000 K, acceptor, second of two levels, Hall data).", "Measured on SiC (phase not stated): defect level above the valence band 0.6 eV (for Be, Hall mobility, acceptor, one of two levels of double acceptor, simplified analysis, Hall measurements)."], "structure": {"cell": {"a": 4.356}, "sites": [["Si", "4a", 0, 0, 0], ["C", "4c", 0.25, 0.25, 0.25]], "relaxed_in": "r²SCAN", "starting_structure": "a measured one from the Crystallography Open Database"}, "ground_state": {"method": "r²SCAN", "program": "our DFT code", "energy_above_hull_meV_per_atom": 0, "magnetic_order": "none"}, "notes_on_the_results": {"notes": ["Aligned by the mean electrostatic potential, HSE06's valence-band top lies 0.50 eV below r²SCAN's, and its conduction-band bottom 0.01 eV above r²SCAN's, whose gap is 1.72 eV with the supercell's settings. Unless it is said below, a deep level stays put while those edges move, so its depth changes by that edge's shift.", "With r²SCAN, VASP also relaxed the states that are stable or nearly so in a larger supercell, of 144 atoms whose images lie 12.7 Å apart, and corrected them likewise. That changed their energies by 0.00 eV at −1, +0.04 eV at −1 with the hole trapped and −0.05 eV at −2. The results include those changes, while the structures, the relaxation that follows a capture and any other state's energy are the first cell's. Counting from the valence-band top, the first cell alone gave (0/−1) not settled; (−1/−2) at 1.49 eV.", "The level (0/−1) isn't given: a further hole may well be held like the one before it, but this method can't show how deeply. It isn't known whether the defect can turn positive.", "At a charge of −2, it has 4 C at 1.89 Å, where Si had 4 C at 1.89 Å. At a charge of −1, with one unpaired electron and 39% of the atoms' spin on one C, it has 4 C at 1.84 to 2.10 Å, where Si had 4 C at 1.89 Å.", "At a charge of −2 the defect can capture a hole from the valence-band top, which frees 1.44 eV. The atoms then move, by 0.7 amu^½ Å in mass-weighted distance, and give 0.30 eV to phonons, so the emission peaks at 1.14 eV. Of that relaxation, 0.12 eV is the correction for the cell's size, mostly for the ions' polarisation beyond it. The motion and its forces are only those within the cell. By the forces that set off that motion, the phonons' mean energy is 55 meV, and so the Huang–Rhys factor is 5.4. That makes the band 0.30 eV wide at half its height in the cold, and 0.34 eV at 300 K. The two states' parabolas cross 1.1 eV up, which is the classical barrier to capture without light. Any error in HSE06's gap passes into these energies. Stiff modes rule the phonons' mean energy, so the Huang–Rhys factor is a lower bound. In our tests in GaN, this method's emission peaks were 0.15 to 0.9 eV too low.", "These further numbers aren't settled. By r²SCAN's own states, at 0, −1 and −2, (0/−1) lies 0.22 eV inside the valence band. A carrier in a wide orbital is counted from its band edge there, and moves with it from r²SCAN to HSE06. The energy of so spread a hole depends on the cell. At its one k-point, the perfect crystal's highest filled level lies 0.10 eV below the valence-band top.", "These numbers aren't settled, and are only for information. With the Fermi level at the valence-band top, the formation energy came out at 4.35 eV or less at a charge of 0. A bound isn't a run's energy, but that of the next charge with a weakly bound carrier added.", "The functionals r²SCAN and HSE06 agree that this defect can turn negative (an acceptor level), and that it is stable at a charge of 0, −1 and −2. A level counts here however deep it is, and needn't dope the crystal. Further charges may be stable in each. The one level that can be compared is (−1/−2): r²SCAN and HSE06 put it 65% and 57% of the way up their gaps, and differ by 8% of the gap. Levels that aren't settled in r²SCAN are left out of this comparison, and the functionals may differ more on those. These results aren't independent: the hybrid starts from r²SCAN's structures and spins and tries no other charge, and r²SCAN takes HSE06's band edges. The defect wasn't calculated in DD-RSH-CAM.", "Across a series of dopants on Si's site in this crystal, r²SCAN, HSE06 and DD-RSH-CAM mostly agree on the trend of the levels that all three give as values. Among 16 dopants, 63 pairs of those levels have the same charges and lie at least 5% of the gap apart in some functional, and all three put 58 of these pairs in the same order. That leaves out any level that one of them doesn't settle, on which they may agree less. On whether a dopant can turn positive, negative, both or neither anywhere in the gap, they agree for 14 of the 20 whose stable charges all three give."]}, "run_times": {"this_property": ["Our DFT code, r²SCAN single point (2 atoms, 432 k-points): 3 s on 4 vCPUs (AMD EPYC).", "Our DFT code, HSE06 single point with band energies (2 atoms, 432 k-points, bands at 1 k-point): 4 s on 16 vCPUs (AMD EPYC).", "Our DFT code, r²SCAN single point with band energies (2 atoms, 10×10×10 k-mesh, bands at 4 k-points): 3 s on 4 vCPUs (AMD EPYC).", "Our DFT code, r²SCAN DFPT Γ-point phonons, permittivity and Born charges with their ground state (2 atoms, 432 k-points, further k-points of its own for the field's response): 5 s on 4 vCPUs (AMD EPYC).", "pydefect, finite-size charge corrections, 15 runs: 2 to 6 s each on 4 vCPUs (Intel Xeon), summing to 40 s.", "Its runs, timed or not, include those on the perfect crystal, and any on an element, but not those behind its hull of competing phases."]}}